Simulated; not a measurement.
{"formula": "GdAl0.625Sc0.375O3", "space_group": "Pnma", "property": "random alloy", "of": {"alloy": "GdAl1-xScxO3", "x": 0.375}, "method": {"name": "r²SCAN on a special quasirandom cell of 80 atoms, at 0 K and without the entropy of mixing; the gap is HSE06's without spin–orbit coupling, from that cell's highest filled level to its lowest empty one", "program": "The DFT code, and icet 4.0 for the arrangement"}, "notes": ["The gap is that of one small arrangement, whose outermost levels may lie on a few atoms, so it can differ in a larger cell.", "r²SCAN can choose the wrong magnetic order for an end member, or give one to a crystal that really has none.", "The distances are means over each shared site's 6 nearest atoms.", "Our list of phases has no other structure of this formula, so none was compared."], "values": {"band_gap_eV": 6.47, "mixing_energy_meV_per_atom": 26.8, "interaction_parameter_eV_per_shared_site": 0.571, "formation_energy_eV_per_atom": -3.635, "net_spin_moment_μB_per_atom": 0.0, "mean_sizes_of_spin_moments_in_atomic_spheres_μB": {"Gd": 6.86}, "density_g_per_cm3": 7.08, "volume_Å3_per_atom": 11.22, "volume_above_vegards_law_percent": 0.7, "mean_nearest_neighbour_distances_Å": {"Al–O": 1.94, "Sc–O": 2.07}}, "structure": {"cell": {"a": 5.513, "b": 7.63, "c": 5.333}, "sites": [["Gd", "4c", 0.0543, 0.25, 0.4866], [{"Al": 0.625, "Sc": 0.375}, "4a", 0, 0, 0], ["O", "4c", 0.471, 0.25, 0.594], ["O", "8d", 0.2035, 0.5495, 0.7034]], "relaxed_in": "r²SCAN", "starting_structure": "one between the relaxed GdAlO3 and GdScO3, both begun in the structure of GdAlO3, which is a measured one from the Crystallography Open Database"}, "ground_state": {"method": "r²SCAN", "program": "dft", "energy_above_hull_meV_per_atom": 32}, "notes_on_the_results": {"notes": ["Among measured and predicted phases the hull is of Gd3Sc2Al3O12 (Ia-3d), Gd2O3 (Ia-3) and GdAlO3 (Pnma), and lies 5 meV per atom below the end members in this structure, from which the mixing energy is taken.", "The cell's spins were started in the antiferromagnetic order that was found for GdAlO3. No other start was tried, so a lower state may exist, and a real alloy's spins may be disordered. The mixing energy is taken from each end member's own lowest state, which for GdScO3 is antiferromagnetic.", "The structure is the supercell's average, in GdAlO3's symmetry, and the atoms lie up to 0.19 Å from its sites. A learned potential took the relaxation's first steps, and DFT finished it.", "The formation energy is relative to ferromagnetic hcp Gd, fcc Al, hcp Sc (ferromagnetic in r²SCAN, unlike the real metal; the moments lower it by about 40 meV per atom) and O₂ molecules."], "on_the_method": {"known_error": "In our tests on 19 crystals other than halides to which it gave over 6 eV, HSE06 missed the measured gap, mostly an edge of absorption, by 0.65 eV on average, and was usually too narrow."}}, "run_times": {"this_property": ["r²SCAN single point, 23 runs (20 atoms, spin-polarised): from 13 s (54 k-points, light settings) to 69 s (200 k-points) on 4 vCPUs, summing to 9.2 min.", "r²SCAN single point, 22 runs (spin-polarised): from 7 s (40 atoms, 3×3×3 k-mesh, light settings) to 5.0 min (80 atoms, 48 k-points) on 16 vCPUs (AMD EPYC), summing to 11 min.", "r²SCAN relaxation, 4 runs (spin-polarised): from 8 s (20 atoms, 54 k-points, 6 steps) to 4.5 min (80 atoms, 3×3×3 k-mesh, 5 steps) on 16 vCPUs (AMD EPYC), summing to 5.1 min.", "r²SCAN single point with band energies, 5 runs (spin-polarised): from 27 s (20 atoms, 150 k-points, bands at 4 k-points) to 6.9 min (80 atoms, 48 k-points, bands at 37 k-points) on 16 vCPUs (AMD EPYC), summing to 14 min.", "r²SCAN single point with band energies, 2 runs (20 atoms, 200 k-points, spin-polarised): 1.7 min (bands at 22 k-points) and 2.5 min (bands at 18 k-points) on 4 vCPUs (Intel Xeon Platinum 8488C).", "The learned potential PET-OMat, first guess at the structure, which DFT may not use (20 atoms): 7 s on 4 vCPUs (Intel Xeon).", "The learned potential PET-OMat, relaxations of the shaken end members, with the choice of their supercell (80 atoms): 28 s on 4 vCPUs (Intel Xeon).", "icet and the learned potential PET-OMat, search for a special quasirandom structure, and its relaxation to start DFT from (80 atoms): 29 s on 4 vCPUs (Intel Xeon).", "HSE06 single point with band energies (80 atoms, 8 k-points, bands at 3 k-points, spin-polarised): 4.7 min on 32 vCPUs (AMD EPYC).", "Together these used 12 vCPU-hours.", "Its runs, timed or not, include those on its pure end members."]}}